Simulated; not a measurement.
{"formula": "V8Zn2C3N3", "space_group": "P-3m1", "property": "electric field gradients and quadrupole couplings", "method": {"name": "r²SCAN", "program": "dft", "known_error": "In our tests on 74 crystals, none a known magnet or with a U, 83 quadrupole couplings lay typically 10% from the measured ones, but small ones can be far off, and in four salts with nearly degenerate d orbitals Fe's Mössbauer splittings were mostly 1.6 to 3 times too large."}, "notes": ["The gradients are for atoms at rest. Vzz is the tensor's principal value of largest size. A coupling is the size of eQVzz/h, for the isotope's tabulated quadrupole moment Q (Stone, IAEA, INDC(NDS)-0833, 2021). A site's number counts its element's sites in the structure's order.", "The gradients are those of the magnetic state, whose order, uneven filling of the orbitals or slight distortion can give a site a gradient or an asymmetry that the structure's symmetry forbids. Where it makes a site's atoms differ, the largest is given. An NQR line leaves out the hyperfine field of that order, which would split it.", "The remaining notes are on the crystal's structure and ground state.", "r²SCAN can give a metal moments that are too large, or that the real one lacks, and can choose the wrong order."], "caution": "Some of these results are doubtful; see the notes after them.", "values": {"sites": {"V1": {"Vzz_1e21_V_per_m2": 2.29, "asymmetry": 0.2, "Vzz_axis": "along c", "isotope": "51V", "quadrupole_coupling_size_MHz": 2.88, "highest_NQR_line_MHz": 0.614}, "V2": {"Vzz_1e21_V_per_m2": -0.93, "asymmetry": 0.42, "Vzz_axis": "at right angles to c", "isotope": "51V", "quadrupole_coupling_size_MHz": 1.17, "highest_NQR_line_MHz": 0.246}, "V3": {"Vzz_1e21_V_per_m2": -1.08, "asymmetry": 0.35, "Vzz_axis": "at 41° to its shortest bond (to C)", "isotope": "51V", "quadrupole_coupling_size_MHz": 1.35, "highest_NQR_line_MHz": 0.286}, "V4": {"Vzz_1e21_V_per_m2": 3.2, "asymmetry": 0.27, "Vzz_axis": "at 21° to its shortest bond (to N)", "isotope": "51V", "quadrupole_coupling_size_MHz": 4.03, "highest_NQR_line_MHz": 0.856}, "Zn": {"Vzz_1e21_V_per_m2": -7.02, "asymmetry": 0.06, "isotope": "67Zn", "quadrupole_coupling_size_MHz": 20.7, "highest_NQR_line_MHz": 6.21}, "C1": {"Vzz_1e21_V_per_m2": -0.3, "asymmetry": 0.02}, "C2": {"Vzz_1e21_V_per_m2": 0.2, "asymmetry": 0.52}, "N1": {"Vzz_1e21_V_per_m2": 0.55, "asymmetry": 0.09, "isotope": "14N", "quadrupole_coupling_size_MHz": 0.271, "highest_NQR_line_MHz": 0.209}, "N2": {"Vzz_1e21_V_per_m2": 0.38, "asymmetry": 0.98, "isotope": "14N", "quadrupole_coupling_size_MHz": 0.186, "highest_NQR_line_MHz": 0.185}}}, "structure": {"cell": {"a": 2.918, "c": 22.502}, "sites": [["V", "2c", 0, 0, 0.1552], ["V", "2c", 0, 0, 0.3469], ["V", "2d", "1/3", "2/3", 0.0546], ["V", "2d", "1/3", "2/3", 0.4454], ["Zn", "2d", "1/3", "2/3", 0.251], ["C", "1a", 0, 0, 0], ["C", "2d", "1/3", "2/3", 0.8911], ["N", "1b", 0, 0, 0.5], ["N", "2d", "1/3", "2/3", 0.608]], "relaxed_in": "r²SCAN", "starting_structure": "a calculated one from the Open Quantum Materials Database"}, "ground_state": {"method": "r²SCAN", "program": "dft", "energy_above_hull_meV_per_atom": 75, "magnetic_order": "antiferromagnetic"}, "notes_on_the_results": {"notes": ["By Löwdin's projections, V1's d orbitals hold 3.98 electrons, and dxy + dx²−y² − (dxz + dyz)/2 − dz² is −0.07, with z along the axis of Vzz; V3's d orbitals hold 3.79 electrons, and dxy + dx²−y² − (dxz + dyz)/2 − dz² is −0.03, with z along the axis of Vzz; V4's d orbitals hold 3.71 electrons, and dxy + dx²−y² − (dxz + dyz)/2 − dz² is +0.22, with z along the axis of Vzz. These counts move charge from anions to cations, so they compare only between sites with like neighbours, and to about 0.03 electron. A positive imbalance makes Vzz more positive, but uneven p orbitals, which aren't counted, often outweigh it.", "At Zn, C1, C2, N1 and N2, a coarser mesh of k-points may change the gradient by up to a quarter, or by 0.04 × 10²¹ V/m² where it is small.", "Where the asymmetry is near 1, Vzz's sign and axis say little.", "The remaining notes are on the crystal's structure and ground state.", "In its magnetic order, a distortion strains the crystal by up to 0.6% and shifts atoms by up to 0.04 Å, which is averaged out in the structure that is given."]}, "run_times": {"this_property": ["r²SCAN single point with electric field gradients, 2 runs (32 atoms, spin-polarised): 2.4 min (196 k-points) and 4.0 min (324 k-points) on 16 vCPUs (Intel Xeon).", "r²SCAN single point (32 atoms, 576 k-points, spin-polarised): 8.3 min on 16 vCPUs (Intel Xeon).", "Together these used 3.9 vCPU-hours."]}}